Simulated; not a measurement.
{"formula": "C10H4Cl2N4S4", "space_group": "P2_1/c", "property": "spin–orbit splittings at the band edges", "method": {"name": "r²SCAN with spin–orbit coupling", "program": "dft", "known_error": "In our tests on 11 semiconductors with no atom heavier than tellurium, r²SCAN's split-off energies were typically 5% under the measured ones (in Carrier and Wei, arXiv:cond-mat/0403409), while its gaps are usually too narrow, and its spin splittings have had only one test against measurement (Sakano et al., arXiv:1205.3005)."}, "notes": ["The bands, and so the gap, were made self-consistent with spin–orbit coupling, with no atom moved.", "The crystal has an inversion, which with time reversal keeps every level twofold, so no band's spins are split.", "Coordinates of k are in the reciprocal axes of the conventional cell."], "caution": "The crystal's structure or ground state is in some doubt; see the notes after the results.", "values": {"r²SCAN_gap_without_the_coupling_eV": 1.43, "r²SCAN_gap_with_the_coupling_eV": 1.43, "valence_top_at": "near k = (0.11, 0, 0.36)", "conduction_bottom_at": "zone-boundary point k = (0.5, 0, 0)", "valence_spin_splitting_meV": 0, "valence_spin_splitting_coefficient_α_eV_Å": 0, "conduction_spin_splitting_meV": 0, "conduction_spin_splitting_coefficient_α_eV_Å": 0}, "structure": {"cell": {"a": 3.789, "b": 23.958, "c": 8.111, "beta": 116.87}, "sites": [["C", "4e", 0.0085, 0.038, 0.1342], ["C", "4e", 0.048, 0.6241, 0.2369], ["C", "4e", 0.0657, 0.6555, 0.0861], ["C", "4e", 0.2237, 0.5485, 0.5552], ["C", "4e", 0.2322, 0.5113, 0.687], ["H", "4e", 0.4183, 0.5191, 0.8328], ["H", "4e", 0.4149, 0.5848, 0.5994], ["N", "4e", 0.0104, 0.0715, 0.2729], ["N", "4e", 0.0879, 0.709, 0.0874], ["S", "4e", 0.1035, 0.7416, 0.2681], ["S", "4e", 0.0912, 0.6714, 0.4164], ["Cl", "4e", 0.0511, 0.6187, 0.9019]], "relaxed_in": "r²SCAN+rVV10", "starting_structure": "a measured one from the Crystallography Open Database"}, "ground_state": {"method": "r²SCAN+rVV10", "program": "dft", "energy_above_hull_meV_per_atom": 327, "magnetic_order": "none"}, "notes_on_the_results": {"notes": ["Without the coupling, neither edge is a threefold level that lies clear of the other bands, so no split-off energy is given.", "The remaining notes are on the crystal's structure and ground state.", "Its volume ends 5% smaller than in the measured structure from which it began. The calculation leaves out thermal and zero-point expansion.", "In our tests on crystals of molecules, so narrow a gap in r²SCAN+rVV10 was typically 25 to 40% narrower than HSE06's, which may itself be too narrow."]}, "run_times": {"this_property": ["r²SCAN single point, 2 runs (48 atoms): 7 s (18 k-points) and 17 s (60 k-points) on 16 vCPUs (AMD EPYC).", "r²SCAN single point with band energies, 4 runs (48 atoms, 18 k-points): from 11 s (bands at 10 k-points) to 22 s (bands at 61 k-points) on 16 vCPUs (AMD EPYC), summing to 63 s.", "r²SCAN+SOC single point with band energies (48 atoms, 18 k-points, with a search for the band edges over many further k-points): 21 s on 16 vCPUs (AMD EPYC).", "Together these used 29 vCPU-minutes."]}}